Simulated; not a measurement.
{"formula": "C6H12ClNO2", "space_group": "P2_1", "property": "Bader charges", "method": {"name": "r²SCAN+rVV10, with Bader's analysis of the density", "program": "our DFT code", "known_error": "In our tests on over 100 crystals, our DFT code's and VASP's mean charges of an element differed by 0.01 e in the median, and by about 0.3 e at most, in perchlorates, where our DFT code's match a calculation with all the electrons."}, "notes": ["Sites are numbered by element in the order of the structure's list, and are given only where an element's atoms differ by 0.05 e or more.", "A Bader charge is not an oxidation state: in a salt it's usually smaller, and in an alloy it also counts how the atoms share the space.", "Our own script averages the atoms' charges, and gives any maximum of the density on a bond between two like atoms of a non-metal or metalloid to those atoms.", "The remaining notes are on the crystal's structure and ground state.", "In a crystal of molecules, the gap in r²SCAN+rVV10 was typically 35 to 45% narrower than by G₀W₀ in our tests."], "structure": {"cell": {"a": 7.132, "b": 6.982, "c": 7.729, "beta": 98.06}, "sites": [["C", "2a", 0.0353, 0, 0.2646], ["C", "2a", 0.0629, 0.5483, 0.5777], ["C", "2a", 0.0899, 0.5514, 0.9039], ["C", "2a", 0.2527, 0.4432, 0.5922], ["C", "2a", 0.3477, 0.4701, 0.4311], ["C", "2a", 0.3796, 0.4965, 0.7601], ["H", "2a", 0.0242, 0.0105, 0.5451], ["H", "2a", 0.0298, 0.5073, 0.0194], ["H", "2a", 0.071, 0.847, 0.2653], ["H", "2a", 0.0894, 0.7029, 0.5752], ["H", "2a", 0.118, 0.7052, 0.9106], ["H", "2a", 0.1677, 0.0794, 0.2691], ["H", "2a", 0.2242, 0.2886, 0.5961], ["H", "2a", 0.2636, 0.3073, 0.9177], ["H", "2a", 0.3644, 0.4927, 0.0257], ["H", "2a", 0.4147, 0.6488, 0.7643], ["H", "2a", 0.4142, 1.003, 0.6494], ["H", "2a", 0.4898, 0.9137, 0.2208], ["O", "2a", 0.2609, 0.465, 0.284], ["O", "2a", 0.466, 0.9943, 0.535], ["N", "2a", 0.2784, 0.4554, 0.9123], ["Cl", "2a", 0.3078, 0.0143, 0.8697]], "relaxed_in": "r²SCAN+rVV10", "starting_structure": "a measured one from the Crystallography Open Database"}, "values": {"mean_charges_e": {"C": 0.38, "H": 0.17, "O": -1.24, "N": -1.1, "Cl": -0.75}, "charges_of_unlike_sites_e": {"C1": 0.02, "C2": 0.01, "C3": 0.26, "C4": 0.02, "C5": 1.67, "C6": 0.29, "H1": 0.04, "H2": 0.1, "H3": 0.02, "H4": 0.01, "H5": 0.07, "H6": 0.05, "H7": 0.06, "H8": 0.47, "H9": 0.49, "H10": 0.07, "H11": 0.62, "H12": 0.08}, "mean_basin_volumes_Å3": {"C": 7.5, "H": 5.4, "O": 18.3, "N": 10.5, "Cl": 33.1}}, "ground_state": {"method": "r²SCAN+rVV10", "program": "our DFT code", "energy_above_hull_meV_per_atom": 109, "magnetic_order": "none"}, "notes_on_the_results": {"notes": ["The remaining notes are on the crystal's structure and ground state.", "Its volume ends 5% smaller than in the measured structure from which it began. The calculation leaves out thermal and zero-point expansion."]}, "run_times": {"this_property": ["Our DFT code, r²SCAN+rVV10 single point with Bader charges (44 atoms, 120 k-points): 23 s on 16 vCPUs (AMD EPYC)."]}}